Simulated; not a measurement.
{"formula": "BaPdAg2In", "space_group": "Imm2", "property": "optical response and colour of a metal", "method": {"name": "r²SCAN", "program": "dft", "known_error": "In our tests on 21 metals, its reflectance near 633 nm missed the measured one by 4 percentage points in the median, but by 19 to 28 in copper, TiN and AuAl₂, and in an earlier test by 38 in VN."}, "notes": ["The spectrum is that of independent particles, without local fields or spin–orbit coupling. The free electrons' damping isn't calculated, but taken as 0.1 eV. The transitions between bands are smeared by 0.1 eV, and their lifetimes, which would smooth peaks and dips, are left out.", "A reflectance is a flat surface's at normal incidence, and the colour is that of its mirror reflection in daylight. They and ε are means over polarisations. The film is free-standing and has that mean ε, and the sunlight is AM1.5G. The sphere is far smaller than the wavelength, and a value for a range is a mean over photon energy.", "r²SCAN puts the filled d bands of Ag too high, so any transitions from them begin too low, in a true metal by some tenths of an eV.", "The lowest plasmon is taken as the first energy at which ε₁ rises through zero with an ε₂ under 2, or under 5 if that zero is sharp. The strongest peak of energy loss can lie far higher."], "structure": {"cell": {"a": 4.416, "b": 4.621, "c": 12.073}, "sites": [["Ba", "2a", 0, 0, 0], ["Pd", "2a", 0, 0, 0.3897], ["Ag", "2a", 0, 0, 0.6163], ["Ag", "2b", 0, 0.5, 0.2602], ["In", "2b", 0, 0.5, 0.7585]], "relaxed_in": "r²SCAN", "starting_structure": "a calculated one from the Alexandria database"}, "values": {"unscreened_plasma_energy_of_free_electrons_eV": 4.84, "least_unscreened_plasma_energy_over_polarisations_eV": 4.05, "polarisation_of_plasmon_and_onset": "along b", "lowest_plasmon_eV": 7.99, "interband_onset_eV": null, "reflectance_percent": {"450 nm": 53, "550 nm": 60, "633 nm": 65, "650 nm": 66}, "permittivity_at_633_nm": {"ε1": -9.0, "ε2": 12}, "interband_ε2": {"0.5 eV": 56, "0.75 eV": 47, "1 eV": 25, "1.25 eV": 25, "1.5 eV": 20, "2 eV": 11, "3 eV": 6.9, "5 eV": 3.6}, "plasmonic_quality_−ε1/ε2_at_633_nm": 0.76, "colour_CIELAB": {"L*": 82, "a*": 2, "b*": 6, "C*": 7}, "sunlight_absorbed_by_an_opaque_piece_percent": 34, "daylight_through_a_10_nm_film_percent": 38, "width_of_hyperbolic_range_eV": 0.0, "absorption_of_a_small_sphere_in_water_um2_per_um3": {"400 to 700 nm": 29, "700 to 1350 nm": 5.3}, "mean_interband_ε2_from_800_to_2500_nm": 33}, "ground_state": {"method": "r²SCAN", "program": "dft", "energy_above_hull_meV_per_atom": 81, "magnetic_order": "none"}, "notes_on_the_results": {"notes": ["The free electrons' plasma energy is 4.84 eV (5.0 along a, 5.3 along b and 4.0 along c). The plasmon is given for light polarised along b, where the crystal conducts best. That polarisation's ε₁ first rises through zero at 5.09 eV, but with an ε₂ of 3.0 that is too damped to count as a plasmon. With such a loss a zero counts only if its width is under a fifth of its energy, and this one's width is 1.70 eV. The lowest zero that is sharp, or has little loss, is the plasmon at 7.99 eV. By axis, the lowest plasmons are: none under 8 eV (a zero at 7.08 eV is too damped) along a, 7.99 eV (a zero at 5.09 eV is too damped) along b and 7.65 eV (a zero at 4.35 eV is too damped) along c.", "For light polarised along b, the ε₂ of the transitions between bands is already over 1 at 0.3 eV, the lowest energy that is looked at, so no onset is given. A clear window, in which it stays under 1 just above the plasmon, is looked for only where the plasmon lies under 5 eV.", "At 633 nm, depending on the polarisation, it reflects 64% along a, 64% along b and 66% along c, a contrast of 2 points.", "The absorption of a small sphere of it in water has no strong, clear peak between 0.5 and 5 eV, but rises to 94 μm² per μm³ by 5 eV. The sphere's plasmon needs ε₁ near −3.5 and a small ε₂.", "From 5.10 eV to 5.58 eV, ε₁ is negative for one polarisation and positive for another, and that is the widest of several such stretches. But to count as hyperbolic it has to be larger in size than ε₂ in both, and no such range is 0.05 eV wide. Within that stretch it comes nearest at 5.31 eV, where ε is −0.49 + 3.3i along a, 0.60 + 3.5i along b and −0.55 + 3.0i along c."]}, "run_times": {"this_property": ["r²SCAN single point with independent-particle optics (5 atoms, 480 k-points, 240-point k-mesh for the optics, 87 bands, k·p interpolation between the k-points): 83 s on 4 vCPUs (Intel Xeon)."]}}